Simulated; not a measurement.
{"formula": "Cs2Se2Cl", "space_group": "C2/m", "property": "orbital make-up of the electronic states", "method": {"name": "r²SCAN+rVV10, with Löwdin's projections of the states", "program": "our DFT code", "known_error": "In our tests on 61 crystals, our DFT code and VASP agreed within 0.05 eV on a centre and 1 point on a share nine times in ten, but another choice of orbitals often changes a share by 10 to 60% of itself, and typically moves a centre by 0.1 eV, or by 0.3 for an early metal's d and 0.7 for a metal's p."}, "notes": ["Our DFT code projects the states on free atoms' orbitals, made orthogonal by Löwdin's method, and our own script averages over energy, so counts and shares are approximate.", "A shell's centre is the mean energy of the middle 80% of its filled states, over all its element's atoms, and its marks are the means around their 10% and 90% points. Its count includes its share of the bonds, so a formally empty shell has one too.", "Energies are from the Fermi level, and states are counted down to −17 eV. A shell may have gaps between its marks, so its centre is a mean and needn't be a level. Weight in a distant band can pull a mark far out, and the centre too.", "Densities of states are of both spins, and are converged to about 5%, except beside narrow peaks and in dips. Those at the Fermi level are averaged over about 0.1 eV, so beside a steep edge they take in its tail.", "The empty d shell of Cs isn't projected on, though those of Ca, Sr and Ba are. So the other atoms' figures take in part of that weight, and can read up to about a fifth higher than they would beside one of those three.", "The rest of the states lies in shells that aren't named, such as most elements' outer s, or in no orbital, as between the atoms. Most metals' empty p shells aren't projected on, so their neighbours' counts and shares take in part of that weight.", "These states are calculated without spin–orbit coupling, which would split Cs 5p and Se 4p."], "caution": "The crystal's structure or ground state is in some doubt; see the notes after the results.", "values": {"filled_shells": {"Cs 5p": {"electrons_per_atom": 6.0, "centre_eV": -8.53, "lower_mark_eV": -8.9, "upper_mark_eV": -8.3}, "Se 4p": {"electrons_per_atom": 4.4, "centre_eV": null, "lower_mark_eV": null, "upper_mark_eV": -0.7}, "Cl 3p": {"electrons_per_atom": 5.8, "centre_eV": -2.6, "lower_mark_eV": -2.8, "upper_mark_eV": -2.4}}, "states_at_the_fermi_level_per_eV_per_atom": 0.018, "mean_states_per_eV_per_atom_in_ranges_from_the_fermi_level": {"−1.5 to 0 eV": 0.35, "−0.3 to 0 eV": 0.11, "0 to 0.3 eV": 0.037, "0 to 1.5 eV": 0.15}, "shares_at_the_fermi_level_percent": {"Se 4p": 90, "the rest": 10}, "states_at_the_fermi_level_per_eV_per_atom_of_its_element": {"Se 4p": 0.04, "Cl 3p": 0.0}}, "structure": {"cell": {"a": 17.342, "b": 4.732, "c": 11.472, "beta": 122.91}, "sites": [["Cs", "4i", 0.0588, 0, 0.216], ["Cs", "4i", 0.1803, 0, 0.7544], ["Se", "4i", 0.2911, 0, 0.4938], ["Se", "4i", 0.4535, 0, 0.5552], ["Cl", "4i", 0.1603, 0, 0.0395]], "relaxed_in": "r²SCAN+rVV10", "starting_structure": "a calculated one from the Alexandria database"}, "ground_state": {"method": "r²SCAN+rVV10", "program": "our DFT code", "energy_above_hull_meV_per_atom": 106, "magnetic_order": "none"}, "notes_on_the_results": {"notes": ["Part of Se 4p lies far down, among the s bands, which pull its lower mark down to −6.2 eV, and can pull its centre too, which comes out at −2.67 eV, so neither is given as a value.", "Within 1.5 eV of the Fermi level the density of states, per eV and atom and averaged over about 0.1 eV, is highest (0.55) at −0.50 eV. It stays above half of that from −1.68 to −0.33 eV, which reaches beyond those 1.5 eV. Within 1.5 eV of the Fermi level it is lowest (0.018) at the Fermi level.", "The remaining notes are on the crystal's structure and ground state.", "The ground state's bands, in r²SCAN+rVV10, touch or overlap only slightly, and that functional can close a real gap."]}, "run_times": {"this_property": ["Our DFT code, r²SCAN+rVV10 single point with density of states (10 atoms, 7×7×7 k-mesh, 15×15×15 k-mesh for the density of states): 3.8 min on 16 vCPUs (Intel Xeon)."]}}